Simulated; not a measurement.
{"material": "amorphous SiO₂/largely crystalline HfO₂ with an oxide layer of 75% Li and 25% Pb", "family": "dipole layers between amorphous silica and largely crystalline hafnia", "design": {"dopant": "Li", "codopant": "Pb", "share": 25}, "added_cations_1e14_per_cm2": {"Li": 5.44, "Pb": 1.81}, "method": "Learned potentials made this structure. NEP89 quenched the two films, and PET-MAD relaxed them, and then, with every mass set to 25 u, melted the middle of the stack at 5000 K, held it at 3200 K for 4.5 ps, cooled it to 1400 K in 9 ps and then to 100 K, and relaxed it. r²SCAN at 500 eV (PAW, Γ point, dipole correction) then relaxed it for up to 12 steps, towards 0.12 eV/Å. Atoms tagged 0 stayed where the potentials put them, and those tagged 2 moved as one body. The undoped stacks' and crystalline oxides' values were calculated beforehand in the DFT code, with the same PAW files. A threshold shift is the vacuum step of a blank, which is the same stack with a layer of HfO₂, less this stack's.", "check_against_measurements": "This method missed its check: for six elements, differences between mean shifts were 0.32 V off, where 0.25 was allowed and predicting no change gives 0.44. That supports a large change's direction, and not its size. The other quantities are unchecked. No measured shift was compared for Li. No measured shift was compared for Pb.", "limits": "There is no silicon channel, gate metal or fixed charge, and the layer was put at the interface by hand. The potentials have no explicit long-range electrostatics. PET-MAD's energies favour large dipoles more than r²SCAN's do, so it probably exaggerates differences between layers. The slab's free faces can set its gap. The melt's height is fixed by an assumed volume for each oxide, which the added thickness mostly repeats.", "note": "This is one small glass. Its step scatters from glass to glass by 0.6 to 1.2 V, depending on the layer, so only the mean of many is a prediction. A state's shares are as the DFT code divides it among the atoms, and another division would give other shares.", "zero_of_the_shifts": "The blank only adds HfO₂ to HfO₂, which should shift nothing, yet its vacuum step lies 0.26 ± 0.05 V from that of the stack with no layer, for an unknown cause. So the zero of these shifts is unsure by about that much, and those from the blank were mostly more negative than the measured ones.", "threshold_shift_of_all_cells_V": {"mean": -0.996, "standard_error": 0.079, "cells": 126, "mean_from_the_stack_with_no_layer": -0.726}, "r2SCAN": {"vacuum_step_hafnia_less_silica_eV": -0.628, "slab_gap_eV": 4.276, "highest_filled_state_shares": {"O": 0.91, "Si": 0.02, "Hf": 0.02, "Li": 0.01, "Pb": 0.04}, "lowest_empty_state_shares": {"O": 0.41, "Si": 0.0, "Hf": 0.58, "Li": 0.0, "Pb": 0.0}, "threshold_shift_V": -0.998, "largest_force_left_eV_per_angstrom": 0.117, "dopants": {"Li": {"effective_coordination_number": 3.35, "oxygen_bond_angstrom": 1.979, "share_of_its_oxygens_on_Si": 0.7, "share_of_its_oxygens_on_Hf": 0.55}, "Pb": {"effective_coordination_number": 3.3, "oxygen_bond_angstrom": 2.349, "share_of_its_oxygens_on_Si": 0.57, "share_of_its_oxygens_on_Hf": 0.43}}, "Si_O_Si_bridges": 42, "oxygens_on_one_Si": 12, "O_O_bonds": 0}, "structure_from_the_learned_potentials": {"cell_angstrom": [10.5, 10.5, 28.0], "elements": "O Si O O O O O O O O O O O Si Si Si O O Si Si O O O O Si Si O Si Si O Si O Si O O O O Si O Si Si O O O Si O O O O O Si O O O O O O O Si O Si O Si O O Si Si Si Si O O O O Hf O O O Hf O O O Hf O O Hf O O Hf Hf O O Hf O O O O Hf O O O O Hf Hf O Hf O Hf Hf O Hf O O O Hf O O Hf O O Hf O O O Hf Hf O Hf O O O O Hf Hf O O Hf O O O O O Hf O O O Li O O Li Pb Li Pb Li Li O O Li", "tags": "1001100011101111001100100000111001101100011111010110100111100001110011001211212221112211222111111221212222212112122211212211211122122112211122211111111111111", "positions_angstrom": [[8.897, 8.578, 12.686], [8.002, 7.991, 6.101], [7.133, 3.147, 7.472], [7.81, 6.571, 9.572], [1.967, 6.264, 13.684], [8.863, 3.274, 5.564], [6.727, 7.056, 5.714], [1.797, 2.548, 8.551], [4.688, 1.266, 15.228], [6.744, 8.813, 14.097], [2.688, 5.87, 11.063], [3.029, 1.208, 6.637], [0.732, 9.496, 11.775], [5.59, 0.29, 11.784], [0.414, 2.858, 12.057], [3.08, 1.203, 15.344], [7.755, 9.486, 5.439], [6.931, 1.698, 5.215], [7.414, 4.481, 13.804], [7.875, 9.702, 13.349], [6.109, 5.636, 7.847], [7.339, 0.576, 7.575], [10.396, 3.039, 10.499], [2.779, 5.827, 8.452], [5.842, 5.8, 6.26], [6.678, 1.872, 8.342], [9.803, 2.257, 8.02], [6.895, 0.259, 6.016], [3.88, 9.529, 9.751], [1.141, 4.28, 12.393], [1.529, 5.88, 12.199], [10.271, 7.116, 8.232], [10.006, 3.238, 6.701], [2.856, 0.07, 10.436], [7.656, 3.491, 15.068], [5.298, 10.439, 6.019], [6.278, 4.395, 10.268], [6.52, 3.0, 11.06], [10.113, 4.796, 7.147], [2.876, 5.554, 6.853], [8.895, 7.682, 8.89], [7.187, 2.063, 9.875], [9.903, 2.448, 13.205], [5.293, 9.844, 10.487], [10.091, 8.338, 11.593], [2.173, 7.326, 17.161], [8.03, 8.326, 7.685], [0.282, 6.869, 11.73], [1.516, 6.285, 6.268], [4.605, 10.372, 12.966], [1.348, 0.248, 10.959], [4.183, 9.732, 8.184], [5.321, 1.942, 11.536], [0.881, 2.665, 6.052], [4.234, 6.1, 6.129], [9.392, 8.557, 10.141], [6.047, 5.397, 13.977], [3.094, 8.128, 9.867], [3.409, 6.545, 9.79], [3.01, 3.944, 6.659], [10.464, 6.344, 6.808], [6.355, 4.455, 5.444], [4.367, 0.51, 7.222], [8.546, 5.605, 13.59], [0.396, 0.599, 9.704], [6.376, 5.791, 9.419], [2.219, 2.569, 6.971], [7.271, 3.165, 5.859], [0.35, 2.148, 9.221], [5.033, 6.546, 9.946], [9.401, 7.14, 5.802], [5.075, 1.674, 8.125], [5.803, 2.076, 17.31], [9.238, 10.094, 22.357], [4.236, 7.787, 14.983], [3.89, 10.104, 18.619], [5.737, 8.63, 20.964], [9.386, 5.846, 18.709], [2.237, 0.853, 20.777], [2.238, 3.378, 20.966], [7.488, 0.887, 22.733], [7.453, 8.54, 17.527], [7.245, 3.426, 12.468], [1.509, 1.599, 11.864], [7.486, 7.512, 21.254], [3.986, 6.138, 22.725], [4.098, 7.187, 19.146], [4.152, 3.304, 17.272], [2.238, 10.095, 22.359], [3.989, 8.946, 22.785], [9.236, 0.847, 20.774], [5.651, 0.535, 18.626], [9.093, 1.951, 16.94], [2.38, 2.151, 14.268], [2.866, 10.082, 15.287], [7.392, 7.224, 19.137], [7.48, 3.149, 17.144], [3.988, 0.888, 22.729], [2.238, 8.628, 20.966], [5.941, 9.751, 16.794], [5.738, 6.104, 20.772], [2.203, 6.058, 18.657], [3.987, 2.263, 21.258], [9.237, 3.373, 20.969], [5.738, 4.847, 22.354], [7.484, 3.697, 22.784], [3.986, 7.514, 21.256], [2.276, 0.856, 18.676], [7.486, 8.946, 22.78], [4.898, 5.993, 15.479], [3.829, 4.77, 18.581], [0.489, 3.694, 22.784], [8.514, 0.284, 14.31], [5.738, 10.096, 22.357], [9.239, 8.625, 20.966], [0.485, 6.136, 22.734], [9.215, 0.776, 18.591], [2.659, 1.844, 16.846], [9.241, 6.097, 20.773], [4.963, 9.687, 14.934], [2.232, 6.102, 20.775], [3.988, 3.697, 22.783], [0.57, 4.922, 18.246], [0.339, 8.36, 17.157], [0.487, 7.508, 21.259], [7.356, 9.948, 18.958], [5.724, 5.922, 18.64], [5.936, 7.052, 16.98], [0.488, 8.944, 22.785], [7.487, 6.138, 22.725], [7.771, 4.684, 18.427], [2.237, 4.846, 22.357], [7.486, 2.26, 21.259], [9.111, 7.062, 17.136], [3.983, 2.136, 19.114], [0.488, 2.26, 21.258], [5.737, 3.38, 20.963], [1.032, 10.068, 17.893], [7.611, 2.013, 19.073], [0.452, 1.812, 19.168], [5.74, 0.854, 20.777], [9.238, 4.845, 22.357], [0.485, 0.885, 22.729], [9.138, 9.654, 17.234], [0.431, 7.357, 19.143], [7.398, 7.086, 13.444], [3.49, 4.593, 15.762], [0.345, 8.099, 15.218], [2.279, 8.031, 14.791], [10.427, 5.904, 14.977], [3.346, 1.556, 12.732], [10.423, 1.017, 15.098], [3.703, 8.46, 17.779], [2.424, 4.039, 14.307], [7.162, 0.099, 12.154], [5.772, 4.573, 16.926], [8.126, 2.001, 13.579]]}, "structure_after_r2SCAN": {"cell_angstrom": [10.5, 10.5, 28.0], "elements": "O Si O O O O O O O O O O O Si Si Si O O Si Si O O O O Si Si O Si Si O Si O Si O O O O Si O Si Si O O O Si O O O O O Si O O O O O O O Si O Si O Si O O Si Si Si Si O O O O Hf O O O Hf O O O Hf O O Hf O O Hf Hf O O Hf O O O O Hf O O O O Hf Hf O Hf O Hf Hf O Hf O O O Hf O O Hf O O Hf O O O Hf Hf O Hf O O O O Hf Hf O O Hf O O O O O Hf O O O Li O O Li Pb Li Pb Li Li O O Li", "tags": "1001100011101111001100100000111001101100011111010110100111100001110011001211212221112211222111111221212222212112122211212211211122122112211122211111111111111", "positions_angstrom": [[8.999, 8.558, 12.666], [8.002, 7.991, 6.101], [7.133, 3.147, 7.472], [7.83, 6.562, 9.567], [2.055, 6.262, 13.622], [8.863, 3.274, 5.564], [6.727, 7.056, 5.714], [1.797, 2.548, 8.551], [4.849, 1.268, 15.104], [6.87, 8.793, 14.058], [2.759, 5.833, 11.038], [3.029, 1.208, 6.637], [0.797, 9.499, 11.731], [5.692, 0.266, 11.735], [0.462, 2.866, 12.027], [3.241, 1.226, 15.236], [7.755, 9.486, 5.439], [6.931, 1.698, 5.215], [7.598, 4.509, 13.71], [7.979, 9.694, 13.302], [6.109, 5.636, 7.847], [7.339, 0.576, 7.575], [10.392, 3.028, 10.486], [2.779, 5.827, 8.452], [5.842, 5.8, 6.26], [6.678, 1.872, 8.342], [9.803, 2.257, 8.02], [6.895, 0.259, 6.016], [3.926, 9.522, 9.753], [1.189, 4.285, 12.338], [1.588, 5.873, 12.152], [10.271, 7.116, 8.232], [10.006, 3.238, 6.701], [2.921, 0.08, 10.438], [7.817, 3.529, 14.98], [5.298, 10.439, 6.019], [6.305, 4.383, 10.247], [6.599, 2.998, 11.04], [10.113, 4.796, 7.147], [2.876, 5.554, 6.853], [8.895, 7.682, 8.89], [7.241, 2.062, 9.846], [9.978, 2.448, 13.186], [5.365, 9.841, 10.429], [10.166, 8.335, 11.551], [2.367, 7.391, 17.04], [8.03, 8.326, 7.685], [0.368, 6.874, 11.646], [1.516, 6.285, 6.268], [4.702, 10.325, 12.897], [1.399, 0.255, 10.921], [4.183, 9.732, 8.184], [5.421, 1.923, 11.522], [0.881, 2.665, 6.052], [4.234, 6.1, 6.129], [9.41, 8.565, 10.127], [6.246, 5.447, 13.859], [3.136, 8.124, 9.874], [3.444, 6.54, 9.776], [3.01, 3.944, 6.659], [10.464, 6.344, 6.808], [6.355, 4.455, 5.444], [4.367, 0.51, 7.222], [8.748, 5.606, 13.482], [0.436, 0.585, 9.669], [6.398, 5.784, 9.414], [2.219, 2.569, 6.971], [7.271, 3.165, 5.859], [0.354, 2.141, 9.214], [5.064, 6.546, 9.932], [9.401, 7.14, 5.802], [5.075, 1.674, 8.125], [6.004, 2.095, 17.175], [9.441, 10.137, 22.227], [4.376, 7.784, 14.898], [4.065, 10.155, 18.504], [5.941, 8.674, 20.834], [9.581, 5.906, 18.585], [2.441, 0.897, 20.647], [2.442, 3.422, 20.835], [7.691, 0.931, 22.603], [7.641, 8.591, 17.406], [7.38, 3.43, 12.406], [1.555, 1.62, 11.795], [7.69, 7.555, 21.123], [4.189, 6.182, 22.595], [4.305, 7.236, 19.009], [4.35, 3.333, 17.144], [2.441, 10.139, 22.228], [4.192, 8.99, 22.655], [9.439, 0.891, 20.644], [5.836, 0.57, 18.502], [9.296, 1.991, 16.812], [2.532, 2.154, 14.148], [3.004, 10.103, 15.234], [7.593, 7.273, 19.011], [7.672, 3.182, 17.055], [4.191, 0.931, 22.598], [2.441, 8.672, 20.836], [6.085, 9.766, 16.708], [5.942, 6.148, 20.642], [2.397, 6.111, 18.528], [4.191, 2.306, 21.128], [9.441, 3.417, 20.839], [5.941, 4.891, 22.224], [7.688, 3.741, 22.653], [4.189, 7.558, 21.125], [2.464, 0.91, 18.549], [7.69, 8.989, 22.65], [5.099, 6.012, 15.374], [4.003, 4.825, 18.425], [0.692, 3.738, 22.653], [8.621, 0.287, 14.243], [5.942, 10.14, 22.227], [9.442, 8.668, 20.835], [0.688, 6.179, 22.603], [9.436, 0.818, 18.464], [2.837, 1.895, 16.724], [9.444, 6.141, 20.642], [5.091, 9.686, 14.868], [2.435, 6.146, 20.645], [4.192, 3.741, 22.653], [0.76, 4.992, 18.104], [0.533, 8.42, 17.045], [0.69, 7.552, 21.129], [7.556, 10.0, 18.83], [5.917, 5.973, 18.521], [6.148, 7.081, 16.852], [0.692, 8.988, 22.655], [7.69, 6.182, 22.595], [7.988, 4.734, 18.303], [2.44, 4.89, 22.226], [7.69, 2.304, 21.129], [9.299, 7.118, 17.012], [4.178, 2.188, 18.98], [0.691, 2.303, 21.127], [5.941, 3.424, 20.833], [1.17, 10.143, 17.806], [7.82, 2.061, 18.942], [0.651, 1.888, 19.043], [5.944, 0.898, 20.646], [9.441, 4.889, 22.227], [0.689, 0.929, 22.599], [9.322, 9.709, 17.09], [0.623, 7.416, 19.009], [7.582, 7.095, 13.353], [3.707, 4.596, 15.613], [0.508, 8.119, 15.11], [2.434, 8.009, 14.696], [10.57, 5.93, 14.95], [3.446, 1.545, 12.605], [10.559, 1.004, 15.021], [3.909, 8.504, 17.65], [2.575, 4.056, 14.21], [7.264, 0.057, 12.085], [5.968, 4.599, 16.832], [8.21, 2.013, 13.594]]}, "run_times": ["melt and quench of 2 cells with the learned potential PET-MAD, 64 runs (157 atoms): 3,296 to 5,521 s each on 4 vCPUs (AMD EPYC, Intel Xeon).", "r²SCAN relaxation, 126 runs (157 atoms): 100 to 691 s each on 16 vCPUs (AMD EPYC, Intel Xeon).", "HSE06 single point, 4 runs (157 atoms): 333 to 671 s each on 16 vCPUs (AMD EPYC, Intel Xeon)."]}